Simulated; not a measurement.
{"formula": "BaGe4O9", "space_group": "P321", "property": "barrier to an ion's migration", "of": {"ion": "Ba", "charge": 2, "mechanism": "vacancy", "path": "the easiest"}, "method": {"name": "r²SCAN in a supercell, on paths from nudged elastic bands in the learned potential PET-MAD", "program": "The DFT code, with UPET 0.3.1 and ASE 3.30 for the paths", "known_error": "For doubly charged ions in crystals without moments we have compared only four barriers with measurements, which plain r²SCAN missed by 0.1 to 0.3 eV, three of them too low."}, "notes": ["The barrier is the least energy, above the lowest form of one isolated vacancy, at which the hops that were found join into an endless path. The energy to make the vacancy, its binding to other defects, and zero-point motion are left out.", "The supercell has 84 atoms and repeats every 9.5 Å, with the crystal's lattice held. The vacancy is made by removing Ba²⁺, against a uniform background charge, so no polaron goes with it.", "The potential's own figures come from structures that the learned potential PET-MAD relaxed and DFT didn't. The potential was trained on r²SCAN, and has no notion of charge.", "Within one search, any second potential only recalculates the energies, with no atom moved, and its figures aren't given here.", "The search follows a limited number of forms and hops, and can miss a lower path.", "Fixed settings of the search for hops, unless a run says otherwise: BFGS relaxes the defect's forms to 0.015 eV/Å or for 150 steps, whichever comes first. Each hop is first relaxed halfway along, in up to 5 of the roomiest ways past the atoms in between. Only hops that may bear on a barrier, and a few more, get a band, by one of those ways. Another way gets one only if its middle lies below that band's top, so a lower way can be missed. A band starts with 5 to 9 images between its ends, and has springs of 1 eV/Å² and the improved tangent. FIRE moves it to 0.3 eV/Å or for 25 steps, and then, with its top image climbing and looser limits for the others, to 0.04 eV/Å or for 80 steps. A band that passes a resting place is split there. A top image that hasn't settled is then moved on its own, by BFGS. A hop is given up if its ends relax to other places, if over 0.12 eV/Å is left on its top image, or if an atom jumps over 2.2 Å between images. In a larger cell BFGS relaxes each form and saddle to 0.01 eV/Å or for 110 steps, with a saddle kept from moving along its unstable mode, or along its band if none is found. It counts as lost there if its fastest atom's distance to one of its 4 nearest neighbours changes by over 0.3 Å. Any band still running 120 minutes into the search is stopped, and so is any relaxation at 180 minutes.", "Fixed settings of the denser bands in PET-MAD: up to 12 hops that still have no saddle, and may decide the easiest path or the barrier that was asked for, get such bands from two starts, and keep the lower. Those have 7 to 35 images between their ends, whatever number the run has set, and springs of 5 eV/Å². FIRE moves them whole for up to 250 steps, and only then do their top images climb, by BFGS. They are given up 220 minutes into the search, and in this potential the search's other two limits on time are 180 minutes longer than usual.", "Fixed settings of DFT's correction of a hop: it takes up to 10 quasi-Newton steps, which start from the potential's force constants and move no atom over 0.2 Å. They end once the next is predicted to change the energy by under 0.02 eV, or 0.06 after the last that is allowed, and that change is added. A saddle whose first forces reach 0.15 eV/Å (rms) is also tested by a step off it, if any step is left.", "The remaining notes are on the crystal's structure and ground state.", "The gap in r²SCAN is typically 20 to 30% too narrow, by our tests."], "caution": "Some of these results are doubtful; see the notes after them.", "structure": {"cell": {"a": 11.649, "c": 4.755}, "sites": [["Ba", "3e", 0.332, 0, 0], ["Ge", "1a", 0, 0, 0], ["Ge", "2d", "1/3", "2/3", 0.1011], ["Ge", "3f", 0.821, 0, 0.5], ["Ge", "6g", 0.1498, 0.6625, 0.5916], ["O", "3f", 0.5179, 0, 0.5], ["O", "6g", 0.0636, 0.1518, 0.2352], ["O", "6g", 0.1115, 0.7868, 0.6916], ["O", "6g", 0.182, 0.5885, 0.8752], ["O", "6g", 0.2502, 0.5137, 0.3256]], "relaxed_in": "r²SCAN", "starting_structure": "a calculated one from the Materials Project"}, "values": {"barrier_eV": 1.12, "path_crosses_the_crystal": "along c", "hops_calculated_in_DFT": [{"between": "two Ba sites", "length_Å": 4.75, "direction": "along c", "saddle_above_the_lowest_form_eV": 1.12}], "neighbours_of_the_moving_ion": {"at_the_limiting_saddle": "7 O at 2.56 to 2.79 Å, 2 more O at 3.24 Å and 6 Ge at 3.41 to 3.59 Å", "nearest_other_atom_there": "O at 4.01 Å", "nearest_O_there_had_they_not_moved": "2.26 to 2.77 Å", "nearest_O_when_it_is_on_its_lattice_site": "8 at 2.73 to 3.03 Å"}, "by_the_learned_potential_alone": {"barrier_without_size_correction_eV": null, "energies_along_the_limiting_hop_without_size_correction_eV": [0.0, 0.16, 0.51, 0.92, 1.16, 1.22, 1.18, 0.97, 0.55, 0.17, 0.0], "limiting_hop_bows_by_Å": 0.1}}, "ground_state": {"method": "r²SCAN", "program": "dft", "energy_above_hull_meV_per_atom": 0, "magnetic_order": "none"}, "notes_on_the_results": {"notes": ["The barrier isn't corrected for the strain between the defect and its periodic copies, which is often worth 0.1 eV. The potential's correction, from a cell of 252 atoms (15.0 Å), wasn't applied, since its energies shift there against each other by up to 0.37 eV, which is more than strain would explain, so the cell's size may matter more than usual. With the larger cell's energies, the potential's own barrier would go from 1.22 to 0.85 eV. No elastic band was run there, and its forms and saddles were only relaxed again, so one of them may have turned into another. By a sum over point charges, the charge's interaction with its copies makes the barrier too high by about 2.8 eV divided by the static permittivity, which wasn't calculated.", "On the potential's vacancy and saddle, r²SCAN found forces of 0.12 eV/Å (rms). Relaxing them in r²SCAN moved atoms by up to 0.04 Å. That took 1 step for the vacancy and 1 step for the saddle.", "Of 3 candidate hops, the potential has a finished band for each. With no correction for the cell's size, it has the limiting hop's top at 1.22 eV. The lowest hops that this calculation left to the potential are one of 6.74 Å along ⟨1 −1 0⟩, with its top at 4.58 eV; one of 6.70 Å along ⟨1 −1 0⟩, at 4.73 eV.", "Joining hops into one network in all three directions takes 4.61 eV, by a calculation that rests partly on structures which only the potential relaxed. The search tries no hop longer than 7.0 Å, and the 4.61 eV hop is nearly that long, so it may have missed a lower path.", "The potential's own barrier has no value, since the top of a hop that may decide the barrier changes from 1.22 to 0.85 eV between supercells of 84 and 252 atoms. Taken as they stand, its energies give 1.22 eV in this supercell."]}, "run_times": {"this_property": ["The learned potential PET-MAD, relaxations and nudged elastic bands for a vacancy's hops, then single points of the smaller cell in PET-OMat (83 atoms, at least 3 paths, minima and saddles relaxed again with 251 atoms): 23 min on 16 vCPUs (AMD EPYC).", "The learned potential PET-MAD, finite-difference Hessian to precondition DFT's steps, 2 runs (83 atoms): 91 to 92 s each on 4 vCPUs (AMD EPYC).", "r²SCAN single point, 4 runs (83 atoms, 1 k-point, charged cell): 24 to 29 s each on 4 vCPUs (AMD EPYC), summing to 1.8 min.", "Together these used 6.4 vCPU-hours."]}}